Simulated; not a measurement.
{"formula": "Hf2FeRh", "space_group": "P4/mmm", "property": "magnetic ground state among collinear orders", "method": {"name": "r²SCAN", "program": "dft", "known_error": "On metals of V to Ni other than oxides and halides in our tests, it told rightly whether a magnet has a net moment or is an antiferromagnet in 82 of 96, made strong magnets' net moments 14% too large on average, and gave moments to 13 of 22 that have no magnetic order. Its competing phases and elements may have used one too. Put on one zero, their energies agreed within 0.13 meV per atom in nine of ten, but about one magnetic run in fifty ended in another state."}, "notes": ["The moments are spins alone, and a site's is that within a sphere whose radius is about 0.4 of its atom's shortest bond.", "The values with spin–orbit coupling rest on a further run, with no atom moved and the spins started along c. All the others leave it out.", "The polarisation is averaged over about 0.1 eV.", "Moments that are too large can reverse the polarisation's sign, as they do in iron.", "r²SCAN puts the magnetic metals Cr, Fe and Co too low in energy beside many of their compounds, so one that has been made can seem unstable, most of all where that element is among its competing phases.", "In our tests r²SCAN made most magnetic metals' net moments too large, a few by over half. A weak moment can be several times too large, and even a large one may not be real."], "caution": "Some of these results are doubtful; see the notes after them.", "structure": {"cell": {"a": 3.195, "c": 6.44}, "sites": [["Hf", "2g", 0, 0, 0.2395], ["Fe", "1c", 0.5, 0.5, 0], ["Rh", "1d", 0.5, 0.5, 0.5]], "relaxed_in": "r²SCAN", "starting_structure": "a calculated one from the Alexandria database"}, "values": {"magnetic_order": "ferromagnetic", "kind_of_order_is_decided_in_this_method": true, "net_moment_μB_per_formula_unit": 0.82, "magnetisation_T": 0.15, "site_moments_μB": {"Hf": -0.19, "Fe": 1.53, "Rh": 0.07}, "spin_polarisation_at_fermi_level_percent": 45, "with_spin_orbit": {"sizes_of_spin_moments_μB": {"Hf": 0.19, "Fe": 1.55}, "net_spin_moment_μB_per_formula_unit": 0.82}, "without_it_on_the_same_k_points": {"sizes_of_spin_moments_μB": {"Hf": 0.19, "Fe": 1.54}, "net_spin_moment_μB_per_formula_unit": 0.82}, "list_of_orders": [{"order": "parallel spins", "energy_meV_per_magnetic_atom": 0}, {"order": "spins opposed in none of the Fe–Fe pairs at 3.20 Å, none at 4.52 Å and half at 6.43 Å", "energy_meV_per_magnetic_atom": 27}, {"order": "spins opposed in none of the Fe–Fe pairs at 3.20 Å, none at 4.52 Å and all at 6.43 Å", "energy_meV_per_magnetic_atom": 63}, {"order": "spins opposed in half of the Fe–Fe pairs at 3.20 Å, all at 4.52 Å and none at 6.43 Å", "energy_meV_per_magnetic_atom": 73}, {"order": "spins opposed in all of the Fe–Fe pairs at 3.20 Å, none at 4.52 Å and none at 6.43 Å", "energy_meV_per_magnetic_atom": 153}]}, "ground_state": {"method": "r²SCAN", "program": "dft", "energy_above_hull_meV_per_atom": 14}, "notes_on_the_results": {"notes": ["By their coarse meshes of k-points, the list's energies can be several meV off.", "Learned potentials relaxed some other structures of this formula and put them higher, and DFT didn't calculate them, so one may still be lower.", "This is the lowest state found from 13 collinear starts. The list's distances and energies, per Fe, are from rougher runs with fewer k-points, on the structure relaxed from parallel spins. With the two compared states relaxed and with the full k-points, the best other state of short period lies 50 meV per Fe higher. An order that turns over less often, as with two layers up and two down, lies closer to parallel spins, at +21 meV per Fe with the full k-points, but isn't counted as the best other state. The list leaves out further states, from +129 up."]}}